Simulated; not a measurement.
{"formula": "LaPd9Au3", "space_group": "C2/m", "property": "relaxed structure and formation energy", "method": {"name": "r²SCAN", "program": "dft", "known_error": "On alloys and other crystals with few anions or none in our tests, it missed measured formation enthalpies by 0.05 eV per atom and volumes by 1.5% on average. Its competing phases and elements may have used any of our builds. Put on one zero, their energies agreed within 0.13 meV per atom in nine of ten, but about one magnetic run in fifty ended in another state."}, "notes": ["A learned potential took the relaxation's first steps, and DFT finished it. No distortion of lower symmetry was looked for, except any that an order of spins or orbitals brings, so the crystal may be unstable against one.", "The values with spin–orbit coupling rest on a further run, with no atom moved. All the others leave it out.", "The hull is built from a list of measured and predicted phases of these elements, in the same method. Most of those were relaxed by a learned potential and then loosely by DFT, which in a few left the potential's cell as it was.", "In our tests the cohesive energies of 22 transition metals missed by 0.4 eV per atom on average, and a compound carries its elements' errors in proportion.", "The states at the Fermi level are averaged over about 0.1 eV.", "A label such as Pd1 counts that element's sites, in the structure's order.", "The formation energy is relative to double hcp La, fcc Pd (ferromagnetic in r²SCAN, unlike the real metal; the moments lower that metal by about 10 meV per Pd atom) and fcc Au.", "Our list of phases has no other structure of this formula, so none was compared."], "structure": {"cell": {"a": 5.379, "b": 12.98, "c": 6.972, "beta": 112.22}, "sites": [["La", "2a", 0, 0, 0], ["Pd", "2d", 0, 0.5, 0.5], ["Pd", "8j", 0.1049, 0.3916, 0.2199], ["Pd", "8j", 0.1772, 0.1747, 0.3525], ["Au", "2c", 0, 0, 0.5], ["Au", "4e", 0.25, 0.25, 0]], "relaxed_in": "r²SCAN", "before_relaxation": {"source": "a calculated one from the Alexandria database", "space_group": "C2/m", "cell": {"a": 5.411, "b": 13.125, "c": 7.044, "beta": 112.18}, "sites": [["La", "2a", 0, 0, 0], ["Pd", "2d", 0, 0.5, 0.5], ["Pd", "8j", 0.1043, 0.3925, 0.2181], ["Pd", "8j", 0.1786, 0.1747, 0.3531], ["Au", "2c", 0, 0, 0.5], ["Au", "4e", 0.25, 0.25, 0]]}}, "values": {"formation_energy_eV_per_atom": -0.279, "energy_above_hull_meV_per_atom": 52, "cohesive_energy_eV_per_atom": 4.21, "band_gap_eV": 0.0, "states_at_fermi_level_per_eV_per_atom": 0.83, "unenhanced_sommerfeld_coefficient_mJ_per_K2_per_mol_of_atoms": 1.96, "density_g_per_cm3": 12.44, "volume_Å3_per_atom": 17.33, "magnetic_order": "none", "formation_energy_with_spin_orbit_eV_per_atom": -0.289, "band_gap_with_spin_orbit_eV": 0.0, "states_at_fermi_level_with_spin_orbit_per_eV_per_atom": 0.86, "dimensions_of_bonding": 3, "is_polar": false, "nearest_neighbours_Å": {"Pd–Pd": 2.64, "Pd–Au": 2.68, "La–Pd": 3.21}, "neighbours": {"La": "14 Pd at 3.21 to 3.51 Å and 6 Au (2 at 3.49 and 4 at 3.51 Å)", "Pd1": "8 Pd (4 at 2.64 and 4 at 2.80 Å), 2 Au at 2.69 Å and 2 La at 3.51 Å [icosahedron]", "Pd2": "7 Pd at 2.64 to 2.99 Å, 3 Au (2 at 2.68 and 1 at 2.69 Å) and 2 La at 3.34 and 3.36 Å [distorted icosahedron]", "Pd3": "10 Pd at 2.73 to 3.32 Å, 3 Au (1 at 2.80, 1 at 2.81 and 1 at 2.83 Å) and 1 La at 3.21 Å", "Au1": "10 Pd (4 at 2.68, 2 at 2.69 and 4 at 2.80 Å) and 2 La at 3.49 Å [icosahedron]", "Au2": "8 Pd at 2.68 to 2.83 Å, 2 Au at 2.69 Å and 2 La at 3.51 Å [icosahedron]"}, "lowest_mixture_of_other_formulas": [{"formula": "Pd3Au", "space_group": "Pm-3m", "share_of_atoms": 0.462, "formation_energy_eV_per_atom": -0.055, "structure_is_from": "the Materials Project"}, {"formula": "LaPd4Au", "space_group": "Cmmm", "share_of_atoms": 0.462, "formation_energy_eV_per_atom": -0.644, "structure_is_by_analogy": true}, {"formula": "PdAu", "space_group": "I4_1/amd", "share_of_atoms": 0.077, "formation_energy_eV_per_atom": -0.111, "structure_is_from": "our own calculations"}], "energy_above_that_mixture_meV_per_atom": 52}, "notes_on_the_results": {"notes": ["No lower state came from starting with parallel or opposed spins."]}, "run_times": {"relaxation_and_ground_state": ["The learned potential PET-MAD, first guess at the structure, which DFT may not use (13 atoms): 13 s on 4 vCPUs (AMD EPYC).", "r²SCAN single point, 2 runs (13 atoms): 39 s (48 k-points, spin-polarised) and 39 s (192 k-points, light settings) on 4 vCPUs (Intel Xeon).", "r²SCAN single point, 10 runs: from 18 s (13 atoms, 192 k-points, spin-polarised, light settings) to 53 s (26 atoms, 96 k-points, spin-polarised, light settings) on 16 vCPUs (Intel Xeon), summing to 5.5 min.", "r²SCAN relaxation (13 atoms, 192 k-points, 5 steps): 36 s on 16 vCPUs (Intel Xeon).", "r²SCAN single point with band energies (13 atoms, 240 k-points, bands at 294 k-points): 26 s on 16 vCPUs (Intel Xeon).", "r²SCAN single point with density of states (13 atoms, 96 k-points, 768-point k-mesh for the density of states): 16 s on 16 vCPUs (Intel Xeon).", "r²SCAN+SOC single point with density of states (13 atoms, 96 k-points, 768-point k-mesh for the density of states): 1.7 min on 16 vCPUs (Intel Xeon).", "Together these used 2.4 vCPU-hours."]}}